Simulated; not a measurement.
{"formula": "C8H9NO2S", "space_group": "P-1", "property": "band gap under pressure", "method": {"name": "r²SCAN+rVV10, from cells of slightly less and more volume with the shape and atoms relaxed, at 0 K", "program": "dft", "known_error": "In our tests of r²SCAN on nine mostly stiff crystals without moments, the gap's dE/d ln V was on average 1.0 eV from the measured one and its dE/dP 7 meV per GPa, though a soft crystal's error per GPa can be many times that."}, "notes": ["Its molecules, chains or layers are only weakly bound to one another, so the modulus, and any slope per GPa, is rough.", "The remaining notes are on the crystal's structure and ground state.", "In a crystal of molecules, the gap in r²SCAN+rVV10 was typically 35 to 45% narrower than by G₀W₀ in our tests."], "caution": "Some of these results are doubtful; see the notes after them.", "values": {"gap_slope_with_pressure_meV_per_GPa": -50.0, "gap_slope_with_log_volume_eV": 0.76, "least_direct_gap_slope_with_log_volume_eV": 0.82, "hydrostatic_bulk_modulus_GPa": 15.1}, "structure": {"cell": {"a": 6.599, "b": 7.992, "c": 8.425, "alpha": 80.2, "beta": 65.99, "gamma": 77.15}, "sites": [["C", "2i", -0.0008, 0.2896, 0.4916], ["C", "2i", 0.0093, 0.824, 0.3629], ["C", "2i", 0.1714, 0.6845, 0.5731], ["C", "2i", 0.188, 0.9136, 0.2813], ["C", "2i", 0.3536, 0.772, 0.486], ["C", "2i", 0.3614, 0.8864, 0.3404], ["C", "2i", 0.3725, 0.5542, 0.8127], ["C", "2i", 0.385, 0.7247, 0.8635], ["H", "2i", 0.0328, 0.1072, 0.1498], ["H", "2i", 0.1239, 0.1553, 0.6859], ["H", "2i", 0.1408, 0.357, 0.4244], ["H", "2i", 0.2345, 0.9716, 0.0211], ["H", "2i", 0.3021, 0.1225, 0.1114], ["H", "2i", 0.3615, 0.4595, 0.9252], ["H", "2i", 0.4898, 0.7536, 0.5308], ["H", "2i", 0.5007, 0.9571, 0.2759], ["H", "2i", 0.4693, 0.4912, 0.2925], ["O", "2i", 0.2259, 0.851, 0.881], ["O", "2i", 0.4398, 0.274, 0.1128], ["N", "2i", 0.1923, 0.0369, 0.1323], ["S", "2i", 0.1353, 0.5446, 0.7643]], "relaxed_in": "r²SCAN+rVV10", "starting_structure": "a measured one from the Crystallography Open Database"}, "ground_state": {"method": "r²SCAN+rVV10", "program": "dft", "energy_above_hull_meV_per_atom": 156, "band_gap_eV": 3.37, "magnetic_order": "none"}, "notes_on_the_results": {"notes": ["With 2% less and more volume (steps of 0.02 in ln V), and the shape and atoms relaxed, the pressure changes by +0.32 and −0.28 GPa, which is a bulk modulus of 15.1 GPa. Each 1% of volume changes a by 0.33%, b by 0.17% and c by 0.19%, and the angles too.", "The r²SCAN+rVV10 gap changes by −17 meV when squeezed and by +14 meV when stretched, so dE/d ln V is 0.76 eV and dE/dP is −50.0 meV per GPa.", "The least direct gap changes by −18 meV when squeezed and by +15 meV when stretched, so its dE/d ln V is 0.82 eV and its dE/dP is −54.3 meV per GPa.", "A slope of under 1 eV in the volume is within the method's error, so even its sign is unsure."]}, "run_times": {"this_property": ["r²SCAN+rVV10 relaxation in a fixed cell, 11 runs (42 atoms, 120 k-points): from 24 s (1 step) to 94 s (8 steps) on 16 vCPUs, summing to 11 min.", "r²SCAN+rVV10 single point with band energies, 3 runs (42 atoms, bands at 68 k-points): from 7 s (36 k-points) to 17 s (24 k-points) on 16 vCPUs, summing to 35 s.", "Together these used 3.0 vCPU-hours."]}}